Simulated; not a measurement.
{"formula": "Ca2N", "space_group": "R-3m", "property": "relaxed structure and ground state", "method": {"name": "rVV10", "program": "VASP 6.6.1", "in_general": "The crystal is relaxed with density functional theory in VASP, a plane-wave PAW code, using rVV10, a nonlocal van der Waals functional, with spin. DFT starts from a learned potential's guess (PET-MAD or PET-OMat) where that lies near the starting structure, and from the starting structure too where the guess goes far. A few collinear magnetic orders are tried wherever a moment survives, and the relaxation keeps the starting symmetry unless such an order lowers it. All this is at 0 K, for perfectly ordered crystals, without zero-point energy, spin–orbit coupling or a Hubbard U. VASP gives the energies, forces and stresses, and our own optimiser moves the atoms and the cell, with the stress corrected for the finite cutoff."}, "values": {"volume_Å3_per_atom": 23.73, "density_g_per_cm3": 2.2, "formation_energy_eV_per_atom": -0.869, "band_gap_eV": 0.0, "magnetic_order": "none"}, "structure": {"cell": {"a": 3.603, "c": 19.004}, "sites": [["Ca", "6c", 0, 0, 0.2672], ["N", "3a", 0, 0, 0]], "relaxed_in": "rVV10", "starting_structure": "a measured one from the Crystallography Open Database", "before_relaxation": {"space_group": "R-3m", "cell": {"a": 3.627, "c": 18.972}, "sites": [["Ca", "6c", 0, 0, 0.2663], ["N", "3a", 0, 0, 0]]}}, "measured": ["Measured at 298 K: a = 3.627 Å and c = 18.972 Å (Baker et al., Acta Crystallographica E, 2001; COD 2200084). The relaxed volume is 1.1% smaller. In the measured cell, the relaxed fractional coordinates put every atom within 0.02 Å of its measured place."], "notes_on_the_results": {"notes": ["Relaxed Ca₂N: space group R-3m, 3 atoms in the primitive cell, 23.73 Å³ per atom, 2.20 g/cm³", "Neighbours: Ca has 3 N at 2.43 Å [CaN₃, with angles of 96°]. N has 6 Ca at 2.43 Å [NCa₆ octahedron, angles 84 to 96°]. The shortest Ca–Ca distance is 3.26 Å.", "The strongest bonds, judged by their lengths, form layers, and the shortest contact between those is Ca–Ca at 4.35 Å.", "Formation energy: −0.869 eV per atom, from fcc Ca (space group Fm-3m) and N₂ molecules.", "Magnetism: no moments survive from a start with parallel spins. The first, coarse run had moments, which died in the relaxation.", "Band gap (rVV10): none, so it is a metal. The density of states at the Fermi level, averaged over about 0.1 eV, is 0.33 per eV per atom."]}, "run_times": {"this_calculation": ["VASP, rVV10 single point (3 atoms, 64 k-points, spin-polarised, light settings): 17 s on 16 vCPUs (Intel Xeon).", "The learned potential PET-OMat, finite-difference Hessian to precondition DFT's relaxation, 2 runs (3 atoms): 9 to 10 s each on 4 vCPUs (AMD EPYC).", "VASP, rVV10 relaxation, 2 runs (3 atoms): 2.2 min (256 k-points, spin-polarised, 5 steps) and 2.4 min (1,728 k-points, 3 steps) on 16 vCPUs.", "VASP, rVV10 single point with band energies (3 atoms, 722 k-points, bands at 180 k-points): 39 s on 16 vCPUs (AMD EPYC).", "Together these used 90 vCPU-minutes."]}}